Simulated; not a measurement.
{"formula": "RbH", "space_group": "Fm-3m", "property": "the cohesive energy, and the share of it that comes from correlation", "method": {"name": "AFQMC on cohesion, starting from the crystal as relaxed in r²SCAN+rVV10", "program": "Our DFT code; VASP 6.6.1", "as_run": ["Our DFT code calculated the energy by auxiliary-field quantum Monte Carlo (AFQMC) for the structure that r²SCAN+rVV10 relaxed, in a supercell of 8 atoms at one k-point, with a basis made from PBEsol's orbitals. VASP carried it to the infinite crystal by the random-phase approximation (RPA) on Hartree–Fock orbitals."], "by_quantity": ["cohesive energy: AFQMC"], "in_general": "Auxiliary-field quantum Monte Carlo (AFQMC), without a constraint, in a supercell of up to 168 electrons, carried to the infinite crystal by Hartree–Fock and the random-phase approximation (RPA). It leaves out vibrations and spin–orbit coupling. Our DFT code does the random walk, with harder atomic datasets than a ground state's, at their own cutoff. VASP gives Hartree–Fock and the RPA. Our own scripts choose the supercells, extrapolate in the basis and the k-mesh, and add the parts.", "caveats": ["The error is judged from tests against measurements, the walk's noise and the supercell's shape."]}, "notes": ["Our DFT code calculated the energy by auxiliary-field quantum Monte Carlo (AFQMC) for the structure that r²SCAN+rVV10 relaxed, in a supercell of 8 atoms at one k-point, with a basis made from PBEsol's orbitals. VASP carried it to the infinite crystal by the random-phase approximation (RPA) on Hartree–Fock orbitals.", "The error is judged from tests against measurements, the walk's noise and the supercell's shape. Much of it cancels between two forms of one formula, whose corrections have differed by about 0.02 eV per atom in our runs. The walk had 104 orbitals, and was carried to a complete basis by walking with more for each electron in a cell of 2 atoms."], "caution": "Some of these results are doubtful; see the notes after them.", "values": {"cohesive_energy_by_AFQMC_in_eV_per_atom": 1.85, "correction_by_AFQMC_to_the_cohesive_energy_in_eV_per_atom": -0.01, "share_of_the_cohesive_energy_that_comes_from_correlation_in_%": 34}, "structure": {"cell": {"a": 5.948}, "sites": [["Rb", "4a", 0, 0, 0], ["H", "4b", 0.5, 0.5, 0.5]], "relaxed_in": "r²SCAN+rVV10", "starting_structure": "a measured one, of the deuterated compound, from the Crystallography Open Database"}, "notes_on_the_results": {"notes": ["Cohesive energy by AFQMC: 1.85 ± 0.06 eV per atom, from free atoms that are calculated in the same way, without zero-point motion.", "r²SCAN+rVV10 itself gives 1.86 eV per atom, so the correction by AFQMC is −0.01 ± 0.06.", "That correction is no more than its error, so it doesn't settle whether the two methods disagree.", "On the same structure, Hartree–Fock gives 1.22 eV per atom, and with the RPA's correlation on its orbitals it gives 1.71. The walk adds 0.14 to that, since the RPA overstates the free atoms' correlation more than the crystal's. So correlation gives 34 ± 2% of the cohesive energy."], "on_the_method": {"uncertainty_of_the_calculation": {"cohesive energy": "0.06 eV per atom"}}}, "run_times": {"this_calculation": ["Our DFT code, PBEsol ground state (2 atoms, 80 k-points): 1 s on 4 vCPUs (Intel Xeon).", "Our DFT code, free-projection AFQMC energy with its PBEsol orbitals, 4 runs (1 k-point): from 15 s (2 atoms, 8 correlated electrons, 26 orbitals, statistical error of 0.6 meV per atom) to 2.3 min (8 atoms, 32 correlated electrons, 104 orbitals, statistical error of 0.4 meV per atom) on 16 vCPUs, summing to 5.0 min."]}}